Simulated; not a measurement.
{"material": "amorphous SiO₂/largely crystalline HfO₂ with an oxide layer of 50% Li and 50% Ta", "family": "dipole layers between amorphous silica and largely crystalline hafnia", "design": {"dopant": "Li", "codopant": "Ta", "share": 50}, "added_cations_1e14_per_cm2": {"Li": 3.63, "Ta": 3.63}, "method": "Learned potentials made this structure. NEP89 quenched the two films, and PET-MAD relaxed them, and then, with every mass set to 25 u, melted the middle of the stack at 5000 K, held it at 3200 K for 4.5 ps, cooled it to 1400 K in 9 ps and then to 100 K, and relaxed it. r²SCAN at 500 eV (PAW, Γ point, dipole correction) then relaxed it for up to 12 steps, towards 0.12 eV/Å. Atoms tagged 0 stayed where the potentials put them, and those tagged 2 moved as one body. The undoped stacks' and crystalline oxides' values were calculated beforehand in the DFT code, with the same PAW files. A threshold shift is the vacuum step of a blank, which is the same stack with a layer of HfO₂, less this stack's.", "check_against_measurements": "This method missed its check: for six elements, differences between mean shifts were 0.32 V off, where 0.25 was allowed and predicting no change gives 0.44. That supports a large change's direction, and not its size. The other quantities are unchecked. No measured shift was compared for Li.", "limits": "There is no silicon channel, gate metal or fixed charge, and the layer was put at the interface by hand. The potentials have no explicit long-range electrostatics. PET-MAD's energies favour large dipoles more than r²SCAN's do, so it probably exaggerates differences between layers. The slab's free faces can set its gap. The melt's height is fixed by an assumed volume for each oxide, which the added thickness mostly repeats.", "note": "This is one small glass. Its step scatters from glass to glass by 0.6 to 1.2 V, depending on the layer, so only the mean of many is a prediction. A state's shares are as the DFT code divides it among the atoms, and another division would give other shares.", "zero_of_the_shifts": "The blank only adds HfO₂ to HfO₂, which should shift nothing, yet its vacuum step lies 0.26 ± 0.05 V from that of the stack with no layer, for an unknown cause. So the zero of these shifts is unsure by about that much, and those from the blank were mostly more negative than the measured ones.", "threshold_shift_of_all_cells_V": {"mean": -0.584, "standard_error": 0.069, "cells": 128, "mean_from_the_stack_with_no_layer": -0.319}, "r2SCAN": {"vacuum_step_hafnia_less_silica_eV": -0.935, "slab_gap_eV": 3.363, "highest_filled_state_shares": {"O": 0.93, "Si": 0.05, "Hf": 0.0, "Li": 0.02, "Ta": 0.0}, "lowest_empty_state_shares": {"O": 0.34, "Si": 0.02, "Hf": 0.02, "Li": 0.0, "Ta": 0.62}, "threshold_shift_V": -0.767, "largest_force_left_eV_per_angstrom": 0.118, "dopants": {"Li": {"effective_coordination_number": 2.68, "oxygen_bond_angstrom": 1.906, "share_of_its_oxygens_on_Si": 0.73, "share_of_its_oxygens_on_Hf": 0.27}, "Ta": {"effective_coordination_number": 4.64, "oxygen_bond_angstrom": 1.903, "share_of_its_oxygens_on_Si": 0.44, "share_of_its_oxygens_on_Hf": 0.38}}, "Si_O_Si_bridges": 43, "oxygens_on_one_Si": 10, "O_O_bonds": 0}, "structure_from_the_learned_potentials": {"cell_angstrom": [10.5, 10.5, 29.0], "elements": "O O O O O Si Si Si Si O Si Si O O O O O O O O Si Si O O Si Si O O O O Si O O Si Si O O Si O O Si Si Si Si O Si O O O O O O Si Si O O O Si O O O O O Si O O O O O Si O O Hf O Hf Hf Hf Hf O O O O O O O O O O O Hf O O O O O O O O O O O O O O Hf Hf Hf O O O O O Hf Hf Hf O O O O O Hf Hf Hf Hf Hf Hf O Hf O Hf Hf O O O O O Hf Hf O O Hf O O O O O O O O Li O O O Ta O Ta Li O O Ta Li O Ta Li", "tags": "01101001111001001110010101100011110000111111101110000111000000000011100122111121112121122122212112121221121221212121121212212222112211112122211211111111111111111111", "positions_angstrom": [[1.5, 6.109, 8.824], [0.195, 1.918, 11.539], [8.034, 8.245, 11.211], [9.453, 1.032, 5.497], [10.377, 7.44, 12.429], [4.208, 8.184, 6.502], [9.647, 2.476, 6.292], [8.886, 4.401, 12.434], [8.988, 7.082, 11.586], [3.977, 9.571, 10.999], [7.288, 4.238, 9.847], [3.072, 6.487, 8.691], [7.533, 4.379, 8.193], [1.961, 4.922, 14.438], [8.498, 3.562, 5.878], [2.8, 2.696, 7.816], [2.344, 1.535, 10.161], [2.246, 3.23, 12.331], [5.152, 7.144, 12.064], [9.347, 2.106, 7.855], [7.524, 4.675, 6.607], [1.322, 3.741, 13.625], [7.769, 8.031, 7.936], [2.29, 0.712, 12.749], [6.704, 9.218, 7.966], [0.22, 7.049, 9.195], [8.397, 5.927, 12.557], [3.265, 4.152, 5.732], [8.193, 6.123, 6.222], [9.105, 8.671, 5.696], [1.8, 1.826, 11.64], [6.242, 3.423, 16.017], [9.22, 0.432, 9.946], [6.725, 1.758, 11.555], [9.963, 10.041, 6.008], [0.976, 9.902, 5.489], [5.645, 8.907, 6.781], [2.952, 1.328, 8.681], [6.233, 0.402, 10.867], [3.828, 1.69, 14.601], [4.935, 5.787, 11.082], [0.71, 8.62, 11.679], [9.586, 0.75, 11.458], [2.313, 1.105, 14.36], [9.602, 6.397, 10.162], [2.338, 2.895, 6.26], [8.236, 1.364, 12.098], [3.771, 6.493, 10.148], [6.368, 5.588, 10.192], [3.351, 7.867, 7.855], [0.69, 3.065, 6.127], [9.98, 10.101, 7.631], [4.397, 5.188, 6.37], [5.067, 10.231, 10.039], [5.824, 8.984, 9.3], [4.617, 4.533, 11.896], [5.934, 4.643, 6.167], [2.359, 10.478, 6.104], [3.961, 5.355, 7.938], [3.424, 9.337, 5.682], [2.252, 0.192, 7.736], [2.692, 1.472, 5.509], [4.458, 0.77, 8.944], [8.807, 7.499, 6.829], [10.143, 7.243, 7.692], [4.354, 6.725, 5.755], [0.764, 8.355, 10.058], [10.401, 4.217, 12.97], [6.558, 2.854, 10.332], [9.003, 0.622, 8.412], [7.481, 0.161, 7.982], [10.398, 9.976, 12.05], [3.937, 5.085, 23.082], [5.087, 3.334, 23.507], [5.612, 0.007, 18.03], [5.565, 3.391, 18.085], [0.229, 6.835, 18.043], [0.234, 10.398, 18.345], [10.337, 3.344, 23.511], [1.568, 10.353, 19.897], [5.202, 10.277, 16.047], [9.307, 3.362, 19.497], [2.645, 3.342, 23.458], [1.561, 4.959, 17.745], [5.408, 5.085, 21.693], [9.3, 6.897, 19.604], [6.78, 6.855, 19.875], [5.406, 8.587, 21.69], [10.334, 10.343, 23.506], [2.931, 8.574, 19.396], [7.892, 10.341, 23.456], [7.934, 8.591, 21.499], [5.408, 1.588, 21.688], [6.87, 1.605, 17.866], [2.642, 10.338, 23.453], [9.308, 10.296, 19.772], [7.373, 1.086, 14.93], [2.686, 1.594, 21.498], [9.666, 8.641, 17.825], [2.684, 8.592, 21.494], [9.38, 3.264, 16.16], [5.084, 10.337, 23.503], [5.082, 6.835, 23.506], [4.275, 5.102, 17.69], [5.509, 6.777, 18.238], [1.272, 10.344, 21.98], [2.919, 1.665, 19.319], [7.935, 5.09, 21.501], [10.333, 6.84, 23.507], [4.36, 1.706, 17.836], [7.89, 6.844, 23.457], [4.073, 10.215, 19.337], [6.526, 3.338, 21.981], [8.176, 1.576, 19.409], [1.276, 3.344, 21.983], [1.526, 3.356, 19.797], [6.796, 5.208, 17.947], [7.937, 1.593, 21.5], [6.798, 10.376, 19.812], [7.894, 3.341, 23.458], [2.877, 5.024, 19.312], [3.935, 8.586, 23.079], [9.185, 8.59, 23.084], [8.207, 5.143, 19.382], [6.522, 6.837, 21.982], [9.188, 5.09, 23.085], [2.641, 6.842, 23.449], [3.94, 1.587, 23.082], [1.504, 6.892, 19.656], [0.113, 3.309, 17.953], [6.523, 10.339, 21.981], [0.157, 8.592, 21.694], [3.969, 8.055, 17.362], [6.784, 3.343, 19.795], [6.596, 8.564, 17.952], [1.728, 9.022, 17.785], [9.189, 1.593, 23.085], [8.144, 8.597, 19.368], [0.158, 1.596, 21.695], [2.686, 5.087, 21.496], [1.271, 6.841, 21.978], [1.341, 7.246, 16.004], [4.067, 6.845, 19.645], [0.156, 5.091, 21.692], [1.509, 1.622, 17.885], [3.624, 8.003, 14.484], [4.067, 3.403, 19.592], [2.153, 8.396, 12.365], [9.549, 1.44, 17.89], [4.281, 3.241, 12.985], [1.247, 2.33, 14.537], [2.086, 10.263, 15.26], [5.804, 1.993, 12.866], [4.047, 8.511, 12.615], [8.599, 4.064, 10.851], [5.516, 0.735, 14.482], [1.039, 6.534, 14.054], [9.594, 5.23, 17.813], [5.264, 9.79, 13.358], [7.829, 2.892, 15.263], [6.933, 7.529, 10.006], [7.969, 3.642, 13.548], [2.665, 8.54, 16.025], [2.635, 5.123, 16.16]]}, "structure_after_r2SCAN": {"cell_angstrom": [10.5, 10.5, 29.0], "elements": "O O O O O Si Si Si Si O Si Si O O O O O O O O Si Si O O Si Si O O O O Si O O Si Si O O Si O O Si Si Si Si O Si O O O O O O Si Si O O O Si O O O O O Si O O O O O Si O O Hf O Hf Hf Hf Hf O O O O O O O O O O O Hf O O O O O O O O O O O O O O Hf Hf Hf O O O O O Hf Hf Hf O O O O O Hf Hf Hf Hf Hf Hf O Hf O Hf Hf O O O O O Hf Hf O O Hf O O O O O O O O Li O O O Ta O Ta Li O O Ta Li O Ta Li", "tags": "01101001111001001110010101100011110000111111101110000111000000000011100122111121112121122122212112121221121221212121121212212222112211112122211211111111111111111111", "positions_angstrom": [[1.5, 6.109, 8.824], [0.122, 2.103, 11.424], [8.087, 8.399, 11.12], [9.453, 1.032, 5.497], [10.356, 7.6, 12.41], [4.208, 8.184, 6.502], [9.647, 2.476, 6.292], [8.737, 4.58, 12.453], [8.986, 7.214, 11.554], [3.97, 9.685, 11.01], [7.224, 4.312, 9.823], [3.072, 6.487, 8.691], [7.533, 4.379, 8.193], [1.875, 5.356, 14.22], [8.498, 3.562, 5.878], [2.8, 2.696, 7.816], [2.315, 1.639, 10.12], [2.118, 3.566, 12.137], [5.173, 7.273, 12.033], [9.347, 2.106, 7.855], [7.524, 4.675, 6.607], [1.253, 4.13, 13.455], [7.769, 8.031, 7.936], [2.256, 1.063, 12.676], [6.704, 9.218, 7.966], [0.235, 7.079, 9.197], [8.282, 6.123, 12.525], [3.265, 4.152, 5.732], [8.193, 6.123, 6.222], [9.105, 8.671, 5.696], [1.725, 2.104, 11.533], [6.109, 4.152, 15.846], [9.2, 0.461, 9.944], [6.726, 1.821, 11.462], [9.963, 10.041, 6.008], [0.976, 9.902, 5.489], [5.645, 8.907, 6.781], [2.952, 1.328, 8.681], [6.295, 0.431, 10.802], [3.817, 2.093, 14.436], [4.932, 5.898, 11.08], [0.717, 8.754, 11.642], [9.581, 0.875, 11.429], [2.285, 1.552, 14.243], [9.63, 6.45, 10.191], [2.338, 2.895, 6.26], [8.219, 1.472, 12.07], [3.742, 6.55, 10.155], [6.314, 5.677, 10.128], [3.351, 7.867, 7.855], [0.69, 3.065, 6.127], [9.98, 10.101, 7.631], [4.397, 5.188, 6.37], [5.09, 10.262, 10.034], [5.805, 8.994, 9.294], [4.671, 4.662, 11.932], [5.934, 4.643, 6.167], [2.359, 10.478, 6.104], [3.961, 5.355, 7.938], [3.424, 9.337, 5.682], [2.252, 0.192, 7.736], [2.692, 1.472, 5.509], [4.458, 0.77, 8.944], [8.807, 7.499, 6.829], [10.143, 7.243, 7.692], [4.354, 6.725, 5.755], [0.78, 8.408, 10.033], [10.275, 4.448, 12.888], [6.523, 2.896, 10.234], [9.003, 0.622, 8.412], [7.481, 0.161, 7.982], [10.448, 10.135, 12.018], [3.886, 5.823, 22.872], [5.036, 4.072, 23.296], [5.569, 0.741, 17.812], [5.5, 4.155, 17.902], [0.19, 7.573, 17.846], [0.199, 11.094, 18.151], [10.286, 4.082, 23.3], [1.536, 11.078, 19.682], [4.843, 10.688, 15.961], [9.262, 4.096, 19.306], [2.594, 4.08, 23.247], [1.535, 5.641, 17.542], [5.356, 5.823, 21.482], [9.268, 7.643, 19.406], [6.764, 7.595, 19.676], [5.355, 9.325, 21.48], [10.282, 11.081, 23.295], [2.905, 9.248, 19.217], [7.84, 11.079, 23.246], [7.882, 9.329, 21.288], [5.357, 2.326, 21.478], [6.926, 2.359, 17.524], [2.591, 11.076, 23.243], [9.263, 11.016, 19.572], [7.131, 1.445, 14.987], [2.635, 2.332, 21.288], [9.589, 9.368, 17.616], [2.633, 9.33, 21.283], [9.21, 3.938, 16.083], [5.033, 11.075, 23.293], [5.031, 7.573, 23.295], [4.238, 5.823, 17.521], [5.472, 7.49, 18.079], [1.221, 11.081, 21.77], [2.879, 2.369, 19.109], [7.884, 5.827, 21.291], [10.282, 7.578, 23.296], [4.371, 2.432, 17.649], [7.839, 7.582, 23.246], [4.03, 10.91, 19.08], [6.474, 4.076, 21.771], [8.145, 2.316, 19.196], [1.224, 4.082, 21.772], [1.47, 4.071, 19.594], [6.766, 5.936, 17.762], [7.886, 2.331, 21.29], [6.74, 11.164, 19.568], [7.843, 4.079, 23.247], [2.828, 5.746, 19.121], [3.884, 9.324, 22.869], [9.134, 9.328, 22.874], [8.184, 5.883, 19.179], [6.47, 7.575, 21.771], [9.137, 5.828, 22.875], [2.59, 7.58, 23.239], [3.889, 2.325, 22.871], [1.473, 7.588, 19.462], [0.079, 4.042, 17.778], [6.472, 11.077, 21.77], [0.105, 9.33, 21.484], [3.849, 8.612, 17.286], [6.738, 4.037, 19.578], [6.531, 9.292, 17.756], [1.64, 9.619, 17.629], [9.138, 2.33, 22.875], [8.102, 9.327, 19.151], [0.107, 2.334, 21.484], [2.635, 5.825, 21.286], [1.219, 7.579, 21.767], [1.236, 7.836, 15.846], [4.062, 7.539, 19.533], [0.105, 5.829, 21.482], [1.503, 2.328, 17.668], [3.601, 8.294, 14.491], [4.007, 4.119, 19.397], [2.145, 8.55, 12.368], [9.548, 2.154, 17.726], [4.28, 3.367, 12.949], [1.231, 2.767, 14.428], [1.993, 10.75, 15.152], [5.73, 2.096, 12.703], [4.06, 8.634, 12.615], [8.473, 4.191, 10.882], [5.425, 0.975, 14.35], [0.977, 6.984, 13.992], [9.568, 5.961, 17.628], [5.29, 9.915, 13.334], [7.647, 3.298, 15.381], [6.864, 7.62, 10.1], [7.85, 3.794, 13.564], [2.613, 9.086, 15.91], [2.612, 5.718, 15.932]]}, "run_times": ["melt and quench of 2 cells with the learned potential PET-MAD, 64 runs (164 atoms): 1,994 to 6,087 s each on 4 vCPUs (AMD EPYC, Intel Xeon).", "r²SCAN relaxation, 128 runs (164 atoms): 133 to 857 s each on 16 vCPUs (AMD EPYC, Intel Xeon).", "HSE06 single point, 4 runs (164 atoms): 592 to 781 s each on 16 vCPUs (AMD EPYC, Intel Xeon)."]}